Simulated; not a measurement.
{"formula": "Ba2AgAu4In3", "space_group": "P-4m2", "property": "electric field gradients and quadrupole couplings", "method": {"name": "r²SCAN", "program": "dft", "known_error": "These runs use's own PAW data, which differ from the ground state's."}, "notes": ["The gradients are for atoms at rest. Vzz is the tensor's principal value of largest size. A coupling is the size of eQVzz/h, for the isotope's tabulated quadrupole moment Q (Stone, IAEA, INDC(NDS)-0833, 2021). A site's number counts its element's sites in the structure's order.", "Spin–orbit coupling is left out, which can move the gradients at and beside Au and In. In our tests it moved some heavy elements' by next to nothing, and Bi's in Bi₂Se₃ by over half."], "caution": "Some of these results are doubtful; see the notes after them.", "values": {"sites": {"Ba": {"Vzz_1e21_V_per_m2": -2.02, "asymmetry": 0.17, "isotope": "137Ba", "quadrupole_coupling_size_MHz": 11.5, "highest_NQR_line_MHz": 5.79}, "Ag": {"Vzz_1e21_V_per_m2": 5.06, "asymmetry": 0.0}, "Au1": {"Vzz_1e21_V_per_m2": 6.15, "asymmetry": 0.0, "Vzz_axis": "along c", "isotope": "197Au", "quadrupole_coupling_size_MHz": 81.4, "highest_NQR_line_MHz": 40.7}, "Au2": {"Vzz_1e21_V_per_m2": 3.05, "asymmetry": 0.0, "Vzz_axis": "along c", "isotope": "197Au", "quadrupole_coupling_size_MHz": 40.3, "highest_NQR_line_MHz": 20.1}, "Au3": {"Vzz_1e21_V_per_m2": 10.6, "asymmetry": 0.29, "Vzz_axis": "at right angles to c", "isotope": "197Au", "quadrupole_coupling_size_MHz": 141, "highest_NQR_line_MHz": 71.4}, "In1": {"Vzz_1e21_V_per_m2": -5.0, "asymmetry": 0.0, "isotope": "115In", "quadrupole_coupling_size_MHz": 93.3, "highest_NQR_line_MHz": 15.6}, "In2": {"Vzz_1e21_V_per_m2": -1.33, "asymmetry": 0.26, "isotope": "115In", "quadrupole_coupling_size_MHz": 24.8, "highest_NQR_line_MHz": 4.1}}}, "structure": {"cell": {"a": 4.849, "c": 11.089}, "sites": [["Ba", "2g", 0, 0.5, 0.25], ["Ag", "1a", 0, 0, 0], ["Au", "1c", 0.5, 0.5, 0.5], ["Au", "1d", 0, 0, 0.5], ["Au", "2g", 0, 0.5, 0.8695], ["In", "1b", 0.5, 0.5, 0], ["In", "2g", 0, 0.5, 0.6207]], "relaxed_in": "r²SCAN", "starting_structure": "a calculated one from the Alexandria database"}, "ground_state": {"method": "r²SCAN", "program": "dft", "energy_above_hull_meV_per_atom": 35, "magnetic_order": "none"}, "notes_on_the_results": {"notes": ["At Au2, a coarser mesh of k-points changes the gradient by 5%.", "By Löwdin's projections in the DFT code, Au1's d orbitals hold 9.67 electrons, and dxy + dx²−y² − (dxz + dyz)/2 − dz² is 0.00, with z along the axis of Vzz; Au2's d orbitals hold 9.67 electrons, and dxy + dx²−y² − (dxz + dyz)/2 − dz² is 0.00, with z along the axis of Vzz; Au3's d orbitals hold 9.69 electrons, and dxy + dx²−y² − (dxz + dyz)/2 − dz² is −0.04, with z along the axis of Vzz. These counts move charge from anions to cations, so they compare only between sites with like neighbours, and to about 0.03 electron. A positive imbalance makes Vzz more positive, but uneven p orbitals, which aren't counted, often outweigh it.", "The gradient at Au1, Au2 and Au3 is less sure than the known error says. Those of linear gold(I) were 11 to 38% too small, and those of square-planar gold(III) up to 1.9 mm/s off, most of all where the measured one is near zero.", "At Ba, Ag, In1 and In2, a coarser mesh of k-points may change the gradient by up to a quarter, or by 0.04 × 10²¹ V/m² where it is small."]}, "run_times": {"this_property": ["r²SCAN single point with electric field gradients (10 atoms, 1,440 k-points): 5.1 min on 4 vCPUs (Intel Xeon).", "r²SCAN single point with electric field gradients on a coarser k-mesh as a check (10 atoms, 726 k-points): 51 s on 4 vCPUs (Intel Xeon).", "r²SCAN single point (10 atoms, 384 k-points): 59 s on 4 vCPUs (AMD EPYC).", "Together these used 28 vCPU-minutes."]}}